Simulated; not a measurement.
{"formula": "CsClO4", "space_group": "F-43m", "property": "electric field gradients and quadrupole couplings", "method": {"name": "r²SCAN", "program": "dft", "known_error": "In our tests on 74 crystals, 83 quadrupole couplings of various elements lay typically 10% from the measured ones, and within 25% four times in five, though small ones can be far off."}, "notes": ["The gradients are for atoms at rest. Vzz is the tensor's principal value of largest size. A coupling is the size of eQVzz/h, for the isotope's tabulated quadrupole moment Q (Stone, IAEA, INDC(NDS)-0833, 2021).", "The remaining notes are on the crystal's structure and ground state.", "A real form can lie above another if it is made at high pressure or temperature. DFT can also misrank two forms, as r²SCAN puts rutile above anatase, and hcp Co above bcc.", "The gap in r²SCAN is typically 20 to 30% too narrow, by our tests."], "caution": "The crystal's structure or ground state is in some doubt; see the notes after the results.", "structure": {"cell": {"a": 7.895}, "sites": [["Cs", "4a", 0, 0, 0], ["Cl", "4b", 0.5, 0.5, 0.5], ["O", "16e", 0.3939, 0.3939, 0.3939]], "relaxed_in": "r²SCAN", "starting_structure": "a calculated one from the Materials Project"}, "values": {"sites": {"Cs": {"Vzz_1e21_V_per_m2": 0.0}, "Cl": {"Vzz_1e21_V_per_m2": 0.0}, "O": {"Vzz_1e21_V_per_m2": 19.5, "asymmetry": 0.0, "Vzz_axis": "along ⟨111⟩ (towards a neighbouring Cl)", "isotope": "17O", "quadrupole_coupling_size_MHz": 12.0, "highest_NQR_line_MHz": 3.61}}}, "ground_state": {"method": "r²SCAN", "program": "dft", "energy_above_hull_meV_per_atom": 32, "magnetic_order": "none"}, "notes_on_the_results": {"notes": ["Among the atoms of O, Vzz lies along 4 different directions.", "By Löwdin's projections, O's p orbital along the axis of Vzz holds 1.29 electrons, and the two across it 1.77 each on average. These counts move charge from anions to cations, so they compare only between sites with like neighbours, and to about 0.03 electron. In our tests such counts followed large changes of a gradient, but not always those of about 10%.", "The remaining notes are on the crystal's structure and ground state.", "Another structure of this formula, one from the Materials Project in space group Pnma, lies 15 meV per atom below the crystal."]}, "run_times": {"this_property": ["r²SCAN single point with electric field gradients (6 atoms, 7×7×7 k-mesh): 7 s on 4 vCPUs (AMD EPYC).", "r²SCAN single point (6 atoms, 7×7×7 k-mesh): 4 s on 4 vCPUs (AMD EPYC).", "Together these used 44 vCPU-seconds."]}}